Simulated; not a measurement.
{"formula": "Nb2O2(Se2O5)(SeO3)2", "space_group": "Pc", "property": "point defect", "of": {"defect": "F on O's site", "site": ["O", "2a", 0.5879, 0.0995, 0.3288]}, "method": {"name": "HSE06 supercell at one k-point, with the atoms held where r²SCAN left them after a search in PBEsol, and corrected for its size", "program": "VASP 6.6.1, with our DFT code for the band gap and the permittivities, and pydefect 0.10.1 for the correction"}, "notes": ["Charges from +1 to −1 were calculated, in a supercell of 76 atoms whose images lie 10.1 Å apart. There, at one mean-value k-point, away from Γ, VASP relaxed 13 defect structures with PBEsol, and then, with r²SCAN, the best at each charge that the defect held. A relaxation stops, often at its first step in the second functional, once it is predicted to gain under 4 meV more in the first or 8 meV in the second, and that gain is counted. One that runs out of steps may have up to 50 meV left. The size correction (after Kumagai and Oba) uses a static permittivity of 12.0 to 19.3 by axis. Of three sites it is on the one that is lowest at a charge of +1, by 0.03 and 0.23 eV in PBEsol. Its other charges were started only there, and on another site its levels may differ. Of the 13 sites that O has, only three were calculated.", "Only the nearest neighbours are listed, so longer bonds may be left out.", "In such a compound of Nb, HSE06's gap may be too wide as well as too narrow, and the levels' depths err with it.", "The remaining notes are on the crystal's structure and ground state.", "The gap in r²SCAN is typically 20 to 30% too narrow, by our tests."], "values": {"host_band_gap_eV": 3.71, "stable_charges": [1, -1], "transition_levels": [{"charges": "+1/-1", "above_valence_band_eV": 2.8, "below_conduction_band_eV": 0.92}]}, "structure": {"cell": {"a": 11.461, "b": 6.724, "c": 7.59, "beta": 108.95}, "sites": [["Nb", "2a", 0, 0.0043, 0], ["Nb", "2a", 0.3496, 0.4932, 0.8893], ["Se", "2a", 0.0126, 0.4442, 0.7393], ["Se", "2a", 0.336, 0.0567, 0.1524], ["Se", "2a", 0.6613, 0.4824, 0.4333], ["Se", "2a", 0.6739, 0.0709, 0.7794], ["O", "2a", 0.0034, 0.0781, 0.2282], ["O", "2a", 0.011, 0.2871, 0.5592], ["O", "2a", 0.168, 0.4784, 0.8323], ["O", "2a", 0.1828, 0.0144, 0.0538], ["O", "2a", 0.3327, 0.2156, 0.3279], ["O", "2a", 0.3552, 0.4212, 0.6647], ["O", "2a", 0.3595, 0.2133, 0.9899], ["O", "2a", 0.5305, 0.4727, 0.5034], ["O", "2a", 0.5879, 0.0995, 0.3288], ["O", "2a", 0.6775, 0.246, 0.964], ["O", "2a", 0.7669, 0.4157, 0.626], ["O", "2a", 0.8205, 0.0212, 0.3891], ["O", "2a", 0.9921, 0.287, 0.9028]], "relaxed_in": "r²SCAN", "starting_structure": "a calculated one from the Materials Project"}, "ground_state": {"method": "r²SCAN", "program": "our DFT code", "energy_above_hull_meV_per_atom": 0, "magnetic_order": "none"}, "notes_on_the_results": {"notes": ["VASP then ran HSE06 on four of the defect's structures and on the perfect cell, with the atoms held. Those are the states that were stable in r²SCAN or might become so, and the hybrid hasn't tested any other charge. The valence-band top is the perfect cell's highest level, moved by r²SCAN's step from its k-point to the true top, and the gap of 3.7 eV is HSE06's by our DFT code.", "As the Fermi level rises through the gap, the defect's charge goes from +1 to −1. (+1/−1) lies 2.80 eV above the valence-band top and 0.92 eV below the conduction-band bottom. It takes more than one electron at once (negative U), and there the charge 0 lies 0.35 eV higher.", "Counting from the valence-band top, the study from r²SCAN's energies, in the same gap, has (+1/−1) at 2.71 eV.", "At a charge of +1, it has 1 Se at 1.83 Å, where O had 1 Se at 1.63 Å. At a charge of −1, it has 1 Se at 1.91 Å, where O had 1 Se at 1.63 Å (of which 1 Se is now 2.90 Å away), and lies 0.7 Å off the site, and 2 O atoms have moved 1.0 Å off their sites."], "on_the_method": {"known_error": "Twenty donors' levels were 0.13 eV from measured ones on average, but the eight deeper than 0.1 eV were 0.3 off and the worst 1.2."}}, "run_times": {"this_property": ["Our DFT code, r²SCAN single point (38 atoms, 18 k-points): 18 s on 4 vCPUs (AMD EPYC).", "Our DFT code, HSE06 single point with band energies (38 atoms, 18 k-points, bands at 1 k-point): 8.9 min on 16 vCPUs (Intel Xeon).", "Our DFT code, r²SCAN single point with band energies (38 atoms, 36 k-points, bands at 4 k-points): 10 s on 16 vCPUs (AMD EPYC).", "Our DFT code, r²SCAN DFPT Γ-point phonons, permittivity and Born charges with their ground state (38 atoms, 24 k-points, further k-points of its own for the field's response): 11 s on one H100 GPU.", "pydefect, finite-size charge corrections, 21 runs: 2 to 4 s each on 4 vCPUs, summing to 54 s.", "Its runs, timed or not, include those on the perfect crystal, and the semilocal search for the defect's structures."]}}